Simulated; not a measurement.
{"series": "A molecule breaks one of a surface atom's bonds (the etchant: HF; the proton's relay: HF; the surface: Ge(100)-(2×1), with one H on each dimer atom; the site: 1; the atom's end groups at first: F; the kind of bond: one to the solid; the earlier steps' gas: HF)", "what_changes": "the number of earlier steps on that atom, and where an atom has unlike bonds the one that breaks", "about": "These values are gathered from the members' own records, and the series may have further members that aren't given here. A pair of members is compared in the methods that have both. The methods disagree on it if two put it in opposite orders, each by more than any stated margin, and it's otherwise too close to tell if one is within that margin. Signs are counted likewise. A percentage is null where the mean size is within the margin. Agreement between methods doesn't show that they're right.", "quantities": [{"quantity": "the barrier from the lowest earlier minimum on the surface to the saddle, in eV"}, {"quantity": "the largest rise on the whole way from the reactants to the products, any desorption included, in eV"}, {"quantity": "the saddle's energy from the gas, in eV"}, {"quantity": "the adsorption energy, in eV", "methods_and_checks": ["Plane-wave PAW DFT on slabs in VASP 6.6.1, with no zero-point terms. A learned potential proposed the structures, r²SCAN+rVV10 converged them, and any other method is a single point on those. Where 17 saddles from the same search were set against experiments, mostly for small molecules on silicon and metals, r²SCAN+rVV10's energy from the gas was off by 0.38 eV on average (70% of their mean size), and too low in 16. Against seven measured activation energies of eliminations from silanes, halodisilanes and germanes in the gas, r²SCAN+rVV10 with zero-point terms was off by 0.18 eV on average (8%), and missed our mark on the changes between like reactions (0.28 eV off, or about 100% of their mean size). On those molecules ωB97M-V (7%) and CCSD(T) (5%) met our marks. The highest step of one atom's removal didn't predict the measured activation energies of eight whole etches of Si and SiO₂, and missed our mark. Three of those, all by halogens or their atoms, had a stage for which no path to a stable product was found, and the other five were off by 0.8 eV on average (about 80%). These checks, and any counts of repeated searches, are from calculations in our DFT code, another code. The quickest 26 of 28 steps that were searched afresh in both codes had the same sort of outcome, though in one a search found only a part of the path. Their r²SCAN+rVV10 barriers and other energies differed by a mean 0.018 eV (under 2%), and by at most 0.05 eV but for two reaction energies (0.13 and 0.28 eV), whose searches probably found different products. The other 2 weren't compared. RPBE has no dispersion term, so can put a state that dispersion binds, as it does a large adsorbed molecule, far too high. The methods' agreement is therefore also counted without it. A value “on a cluster” is a hybrid's on the slab, corrected to the named method on a cluster that is cut from it, and so isn't independent of that hybrid's."], "agreement": {"margin": 0.03, "all methods but RPBE and ωB97M-V on a cluster": {"on_each_pair's_order": {"agree": 5, "disagree": 0, "too_close_to_tell": 1}}, "all methods": {"on_each_pair's_order": {"agree": 5, "disagree": 0, "too_close_to_tell": 1}}, "HSE06-D3(BJ) against r²SCAN+rVV10": {"on_each_pair's_order": {"agree": 5, "disagree": 0, "too_close_to_tell": 1}, "mean_difference": 0.142, "mean_absolute_difference_as_percent_of_the_mean_size": 14.8}, "rev-vdW-DF2 against r²SCAN+rVV10": {"on_each_pair's_order": {"agree": 5, "disagree": 0, "too_close_to_tell": 1}, "mean_difference": 0.0875, "mean_absolute_difference_as_percent_of_the_mean_size": 9.1}, "RPBE against r²SCAN+rVV10": {"on_each_pair's_order": {"agree": 5, "disagree": 0, "too_close_to_tell": 1}, "mean_difference": 0.615, "mean_absolute_difference_as_percent_of_the_mean_size": 64.1}, "ωB97M-V on a cluster against r²SCAN+rVV10": {"on_each_pair's_order": {"agree": 5, "disagree": 0, "too_close_to_tell": 1}, "mean_difference": 0.128, "mean_absolute_difference_as_percent_of_the_mean_size": 13.3}}}, {"quantity": "the reaction energy, in eV", "methods_and_checks": ["Plane-wave PAW DFT on slabs in VASP 6.6.1, with no zero-point terms. A learned potential proposed the structures, r²SCAN+rVV10 converged them, and any other method is a single point on those. Where 17 saddles from the same search were set against experiments, mostly for small molecules on silicon and metals, r²SCAN+rVV10's energy from the gas was off by 0.38 eV on average (70% of their mean size), and too low in 16. Against seven measured activation energies of eliminations from silanes, halodisilanes and germanes in the gas, r²SCAN+rVV10 with zero-point terms was off by 0.18 eV on average (8%), and missed our mark on the changes between like reactions (0.28 eV off, or about 100% of their mean size). On those molecules ωB97M-V (7%) and CCSD(T) (5%) met our marks. The highest step of one atom's removal didn't predict the measured activation energies of eight whole etches of Si and SiO₂, and missed our mark. Three of those, all by halogens or their atoms, had a stage for which no path to a stable product was found, and the other five were off by 0.8 eV on average (about 80%). These checks, and any counts of repeated searches, are from calculations in our DFT code, another code. The quickest 26 of 28 steps that were searched afresh in both codes had the same sort of outcome, though in one a search found only a part of the path. Their r²SCAN+rVV10 barriers and other energies differed by a mean 0.018 eV (under 2%), and by at most 0.05 eV but for two reaction energies (0.13 and 0.28 eV), whose searches probably found different products. The other 2 weren't compared. RPBE has no dispersion term, so can put a state that dispersion binds, as it does a large adsorbed molecule, far too high. The methods' agreement is therefore also counted without it. A value “on a cluster” is a hybrid's on the slab, corrected to the named method on a cluster that is cut from it, and so isn't independent of that hybrid's."], "agreement": {"margin": 0.03, "all methods but RPBE and ωB97M-V on a cluster": {"on_each_pair's_order": {"agree": 6, "disagree": 0}}, "all methods": {"on_each_pair's_order": {"agree": 4, "disagree": 2}}, "HSE06-D3(BJ) against r²SCAN+rVV10": {"on_each_pair's_order": {"agree": 6, "disagree": 0}, "mean_difference": 0.155, "mean_absolute_difference_as_percent_of_the_mean_size": 49.2}, "rev-vdW-DF2 against r²SCAN+rVV10": {"on_each_pair's_order": {"agree": 6, "disagree": 0}, "mean_difference": 0.11, "mean_absolute_difference_as_percent_of_the_mean_size": 34.9}, "RPBE against r²SCAN+rVV10": {"on_each_pair's_order": {"agree": 4, "disagree": 2}, "mean_difference": 0.202, "mean_absolute_difference_as_percent_of_the_mean_size": 145.2}, "ωB97M-V on a cluster against r²SCAN+rVV10": {"on_each_pair's_order": {"agree": 3, "disagree": 0}, "mean_difference": 0.0433, "mean_absolute_difference_as_percent_of_the_mean_size": 16.5}}}]}